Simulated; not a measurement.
{"formula": "BaYBi", "space_group": "I4/mmm", "property": "relaxed structure and formation energy", "method": {"name": "r²SCAN+rVV10", "program": "dft"}, "notes": ["A learned potential took the relaxation's first steps, and DFT finished it. No distortion of lower symmetry was looked for, except any that an order of spins or orbitals brings, so the crystal may be unstable against one.", "The values with spin–orbit coupling rest on a further run, with no atom moved and the spins started along c. All the others leave it out. In our tests on four compounds of Pb, formation energies lay 0.12 eV per atom below measured enthalpies on average without the coupling, and 0.03 below with it.", "The hull is built from a list of measured and predicted phases of these elements, in the same method. Most of those were relaxed by a learned potential and then loosely by DFT, which in a few left the potential's cell as it was.", "In our tests the cohesive energies of 22 transition metals missed by 0.4 eV per atom on average, and a compound carries its elements' errors in proportion.", "Without spin–orbit coupling, which lowers free atoms of Tl, Pb, Bi and Po, the cohesive energy is too high.", "The states at the Fermi level are averaged over about 0.1 eV.", "The formation energy is relative to bcc Ba, hcp Y (ferromagnetic in r²SCAN+rVV10, unlike the real metal; the moments lower that metal by about 40 meV per Y atom) and rhombohedral Bi.", "Our list of phases has no other structure of this formula, so none was compared.", "r²SCAN+rVV10 can give a metal moments that are too large, or that the real one lacks, and can choose the wrong order."], "values": {"formation_energy_eV_per_atom": -0.902, "energy_above_hull_meV_per_atom": 30, "cohesive_energy_eV_per_atom": 3.94, "band_gap_eV": 0.0, "states_at_fermi_level_per_eV_per_atom": 0.67, "unenhanced_sommerfeld_coefficient_mJ_per_K2_per_mol_of_atoms": 1.59, "density_g_per_cm3": 6.46, "volume_Å3_per_atom": 37.31, "magnetic_order": "ferromagnetic", "kind_of_order_is_decided_in_this_method": true, "net_moment_μB_per_formula_unit": 1.02, "formation_energy_with_spin_orbit_eV_per_atom": -0.88, "band_gap_with_spin_orbit_eV": 0.0, "states_at_fermi_level_with_spin_orbit_per_eV_per_atom": 0.68, "dimensions_of_bonding": 3, "is_polar": false, "nearest_neighbours_Å": {"Y–Bi": 3.32, "Ba–Bi": 3.65}, "neighbours": {"Ba": "5 Bi (4 at 3.65 and 1 at 3.68 Å), 4 Y at 4.05 Å and 4 Ba at 4.42 Å", "Y": "4 Bi at 3.32 Å, 4 Y at 3.51 Å and 4 Ba at 4.05 Å", "Bi": "4 Y at 3.32 Å and 5 Ba (4 at 3.65 and 1 at 3.68 Å)"}, "lowest_mixture_of_other_formulas": [{"formula": "Ba5Bi3", "space_group": "P6_3/mcm", "share_of_atoms": 0.533, "formation_energy_eV_per_atom": -1.155, "structure_is_from": "the Materials Project"}, {"formula": "Y5Bi3", "space_group": "Pnma", "share_of_atoms": 0.356, "formation_energy_eV_per_atom": -0.889, "structure_is_from": "the Materials Project"}, {"formula": "Y", "share_of_atoms": 0.111}], "energy_above_that_mixture_meV_per_atom": 30}, "structure": {"cell": {"a": 4.965, "c": 18.164}, "sites": [["Ba", "4e", 0, 0, 0.1761], ["Y", "4c", 0, 0.5, 0], ["Bi", "4e", 0, 0, 0.3789]], "relaxed_in": "r²SCAN+rVV10", "before_relaxation": {"source": "a calculated one from the Alexandria database", "space_group": "I4/mmm", "cell": {"a": 4.99, "c": 18.472}, "sites": [["Ba", "4e", 0, 0, 0.1748], ["Y", "4c", 0, 0.5, 0], ["Bi", "4e", 0, 0, 0.3802]]}}, "notes_on_the_results": {"notes": ["The relaxed crystal is itself among the listed phases, one from Alexandria."], "on_the_method": {"known_error": "On compounds with a large volume per atom in our tests, it missed measured formation enthalpies by 0.06 eV per atom and volumes by 1.7% on average. Its competing phases and elements may have used any of our builds. Put on one zero, their energies agreed within 0.13 meV per atom in nine of ten, but about one magnetic run in fifty ended in another state."}}, "run_times": {"relaxation_and_ground_state": ["The learned potential PET-MAD, first guess at the structure, which DFT may not use (6 atoms): 16 s on 4 vCPUs (AMD EPYC).", "r²SCAN+rVV10 single point, 8 runs: from 8 s (6 atoms, 147 k-points, light settings) to 26 s (6 atoms, 288 k-points, spin-polarised, light settings) on 4 vCPUs, summing to 2.2 min.", "r²SCAN+rVV10 single point, 5 runs (spin-polarised, light settings): from 5 s (12 atoms, 72 k-points) to 42 s (24 atoms, 50 k-points) on 16 vCPUs (AMD EPYC), summing to 2.1 min.", "r²SCAN+rVV10 relaxation, 3 runs (spin-polarised): from 9 s (6 atoms, 392 k-points, 3 steps) to 21 s (12 atoms, 196 k-points, 4 steps) on 16 vCPUs (AMD EPYC), summing to 43 s.", "r²SCAN+rVV10 single point (6 atoms, 147 k-points, spin-polarised, light settings): 54 s on 4 vCPUs (AMD EPYC).", "r²SCAN+rVV10 single point with band energies (6 atoms, 392 k-points, bands at 127 k-points, spin-polarised): 19 s on 16 vCPUs (AMD EPYC).", "r²SCAN+rVV10 single point with density of states (6 atoms, 147 k-points, 1,176-point k-mesh for the density of states, spin-polarised): 14 s on 16 vCPUs (AMD EPYC).", "r²SCAN+rVV10+SOC single point with density of states (6 atoms, 147 k-points, 1,176-point k-mesh for the density of states): 70 s on 16 vCPUs (AMD EPYC).", "Together these used 86 vCPU-minutes."]}}